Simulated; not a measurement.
{"formula": "Ca3P2", "space_group": "C2/m", "property": "large polarons", "method": {"name": "r²SCAN+rVV10, by Fröhlich's model and Feynman's solution of it, from the band masses, the Born charges and the vibrations at Γ, with the response to a field in r²SCAN", "program": "dft", "known_error": "In our tests on six simple semiconductors and halides, the electrons' coupling lay within 20% of the value that follows from measurements in five (listed by Devreese, arXiv:cond-mat/0004497) and was half of it in CuCl (whose measured phonon we took from memory), and holes, edges of d or f bands and compounds of Pb, Bi or Po weren't tested."}, "notes": ["Masses are in electron masses, at the polar phonons' energy from each band edge, and α is the Fröhlich coupling. The model leaves out short-range forces, which can trap a carrier whatever its α.", "Here k is in the reciprocal vectors of the cell that is given.", "The remaining notes are on the crystal's structure and ground state.", "The gap in r²SCAN+rVV10 is typically 20 to 30% too narrow, by our tests."], "caution": "Some of these results are doubtful; see the notes after them.", "values": {"electron_frohlich_coupling": null, "electron_polaron_binding_meV": null, "electron_polaron_mass_m_e": null, "hole_frohlich_coupling": 2.79, "hole_polaron_binding_meV": 94, "hole_polaron_mass_m_e": null, "mean_longitudinal_polar_phonon_meV": 30}, "structure": {"cell": {"a": 16.991, "b": 4.459, "c": 10.763, "beta": 98.31}, "sites": [["Ca", "2a", 0, 0, 0], ["Ca", "4i", 0.0278, 0, 0.6596], ["Ca", "4i", 0.2945, 0, 0.3728], ["Ca", "4i", 0.3265, 0, 0.0271], ["Ca", "4i", 0.3705, 0, 0.712], ["P", "4i", 0.1395, 0, 0.4831], ["P", "4i", 0.182, 0, 0.1369], ["P", "4i", 0.4666, 0, 0.186]], "relaxed_in": "r²SCAN+rVV10", "starting_structure": "a calculated one from the Open Quantum Materials Database"}, "ground_state": {"method": "r²SCAN+rVV10", "program": "dft", "energy_above_hull_meV_per_atom": 0, "magnetic_order": "none"}, "notes_on_the_results": {"notes": ["ε∞ is 6.33 and ε₀ is 15.6, and 1/ε∞ − 1/ε₀, as a mean over directions, is 0.0920. The longitudinal polar modes that screen most lie between 9 and 45 meV. One mean stands for them only roughly.", "Electrons, at the zone-boundary point k = (0.5, 0.5, −0.5): the conductivity mass is 1.2, and α uses ⟨√m⟩² = 1.3. Summed over the polar modes, α is 2.34, and with a mean phonon of 30 meV the length √(ħ/2mω) is 9.8 Å. The polaron is bound by 73.1 meV, and its mass is 2.0. With the band's anisotropy, the coupling is taken to add to the polaron's mass as α = 2.69 would in a round band. By direction and band, the masses run from about 0.64 to 3.3 or more, so one mass stands for them only roughly. None of these numbers for the electrons counts as a value, since in r²SCAN+rVV10 another valley at the zone-boundary point k = (1, 0, 0), or a flat stretch of the band, lies within 0.05 eV of their edge, and the model leaves that out.", "Holes, at Γ: the conductivity mass is 1.2, and α uses ⟨√m⟩² = 2.2. Summed over the polar modes, α is 2.79, and with a mean phonon of 32 meV the length √(ħ/2mω) is 7.3 Å. The polaron is bound by 93.8 meV, and its mass is 14. With the band's anisotropy, the coupling is taken to add to the polaron's mass as α = 6.74 would in a round band. By direction and band, the masses run from about 0.30 to 8.6 or more, so one mass stands for them only roughly. The polaron's mass counts as no value, since at so strong a coupling it rises steeply with any error in α, and the carrier may trap itself."]}, "run_times": {"this_property": ["r²SCAN+rVV10 finite-difference Γ-point phonons with their ground state (15 atoms, 48 k-points): 2.1 min on 16 vCPUs (AMD EPYC).", "r²SCAN DFPT permittivity and Born charges with their ground state (15 atoms, 48 k-points, further k-points of its own for the field's response): 29 s on 16 vCPUs (AMD EPYC).", "r²SCAN+rVV10 single point with band energies, 2 runs (15 atoms, 30 k-points): 14 s (bands at 105 k-points) and 17 s (bands at 189 k-points) on 16 vCPUs (AMD EPYC).", "r²SCAN+rVV10 single point with band energies, 3 runs (15 atoms, 30 k-points): from 7 s (bands at 5 k-points) to 8 s (bands at 1 k-point) on 4 vCPUs (AMD EPYC), summing to 23 s.", "Together these used 52 vCPU-minutes."]}}